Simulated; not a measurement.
{"formula": "Na2YbGeO4", "space_group": "I-42m", "property": "spin–orbit splittings at the band edges", "method": {"name": "r²SCAN with spin–orbit coupling", "program": "dft", "known_error": "In our tests on 11 semiconductors with no atom heavier than tellurium, r²SCAN's split-off energies were typically 5% under the measured ones (in Carrier and Wei, arXiv:cond-mat/0403409), while its gaps are usually too narrow, and its spin splittings have had only one test against measurement (Sakano et al., arXiv:1205.3005)."}, "notes": ["The bands, and so the gap, were made self-consistent with spin–orbit coupling, with no atom moved.", "The remaining notes are on the crystal's structure and ground state.", "r²SCAN binds trivalent Yb too weakly, by about 0.6 eV for each Yb atom beyond its usual error, and divalent YbCl₂ by 0.4, in our tests against measurement.", "r²SCAN puts ytterbium's filled 4f states too high, so the real gap may be much wider than r²SCAN's."], "values": {"r²SCAN_gap_without_the_coupling_eV": 0.05, "r²SCAN_gap_with_the_coupling_eV": 0.0}, "structure": {"cell": {"a": 4.815, "c": 10.295}, "sites": [["Na", "4d", 0, 0.5, 0.25], ["Yb", "2a", 0, 0, 0], ["Ge", "2b", 0, 0, 0.5], ["O", "8i", 0.2108, 0.2108, 0.3979]], "relaxed_in": "r²SCAN", "starting_structure": "a calculated one from the Alexandria database"}, "ground_state": {"method": "r²SCAN", "program": "dft", "energy_above_hull_meV_per_atom": 146, "magnetic_order": "none"}, "notes_on_the_results": {"notes": ["With the coupling any gap is under 0.05 eV in this functional, so there are no band edges to tell of.", "The remaining notes are on the crystal's structure and ground state.", "Spin–orbit coupling takes the ground state's density of states at the Fermi level from 0.00 to 2.64 per eV per atom."]}, "run_times": {"this_property": ["r²SCAN+SOC single point with band energies (8 atoms, 245 k-points, with a search for the band edges over many further k-points): 14 s on 16 vCPUs (AMD EPYC)."]}}